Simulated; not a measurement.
{"guest": "Ta", "face": "RhAl(110)", "about": "Ta in place of Rh, from the face inwards. That bears on whether it gathers at the face of a growing film of RhAl, or is buried in it. The face was cut from the crystal with a = 2.99 Å, with Al and Rh outermost.", "method": "Plane-wave PAW DFT in VASP 6.6.1, with its usual datasets at 450 eV. rev-vdW-DF2 made the structures, from the proposals of the learned potential PET-MAD. RPBE, BEEF-vdW and r²SCAN+rVV10 are single points on those, with all lengths scaled to each one's own lattice. The face is an ideal one, in a small cell with no other defect, and energies are electronic unless they say otherwise. The slab is Al36Rh36, 10.7 Å thick with its lowest 24 atoms held, in a cell of 0.76 nm² by 24.1 Å. Its k-mesh is 3×3 for structures and 4×4 shifted for energies, which are extrapolated from a Gaussian smearing of 0.2 eV, and have a dipole correction. The slab's runs have no spin, and each state was tested for a magnet from one start in rev-vdW-DF2. Against rev-vdW-DF2's, lengths are +1.1% in RPBE, +0.7% in BEEF-vdW, -0.5% in r²SCAN+rVV10. The guest is counted from solid Ta, and the atom that it replaces from solid Rh, which needn't be in equilibrium with this compound.", "search": "One Rh atom was replaced in each of 3 of its planes. At each site, PET-MAD relaxed 32 starts up to 1.5 Å off the site, and DFT the lowest one or two that stayed within 2.4 Å of it and left the other atoms on theirs. Any structure in which whole planes of the film had slid was set aside, even if lower, since these values are for the unfaulted film. The guest may be lower between the atoms, on top of the face, or where a neighbour has filled the site, none of which is sought here, and nor is any barrier.", "known_errors": ["Our check against measurements, mostly quoted ones, had only lone atoms in pure metals, with no halogen and only two on a lattice site. It added the interstitials' zero-point energies. For the deepest H's energy against the enthalpy of solution in the bulk, in 14 cases (H), rev-vdW-DF2 was off by a mean 0.11 eV (24% of their mean size), and by 21% in the changes between them, which met our mark. The first figure is 42% in RPBE, 52% in BEEF-vdW and 23% in r²SCAN+rVV10. For the face's state against the deepest, beside the enthalpy of segregation, in 15 cases (C, S, Si and H), rev-vdW-DF2 was off by a mean 0.29 eV (23% of their mean size), and by 56% in the changes between them, which missed our mark. The first figure is 25% in RPBE, 25% in BEEF-vdW and 30% in r²SCAN+rVV10. Those on a lattice site were off by 0.70 eV (50%) and 0.75 eV (79%), against measurements that we had marked beforehand as weak.", "In random samples, the differences between a case's states and tops moved by a mean 0.01 eV (1% of their mean size) and at most 0.10 eV, in 174 cases, with two more k-points each way in rev-vdW-DF2. Lone atoms' formation energies then moved by a mean 0.01 eV (1% of their mean size) and at most 0.14 eV, in 171 cases. The Bader charges' grid wasn't tested.", "Our DFT code, a second code with its own datasets, differed on the energies between states and tops by a mean 0.02 eV (1% of their mean size) and at most 0.14 eV, in 122 cases, and in r²SCAN+rVV10 by a mean 0.02 eV (1% of their mean size) and at most 0.15 eV, in 122 cases. It didn't repeat the formation energies.", "On lattice sites, a larger slab moved those differences in rev-vdW-DF2 by a mean 0.11 eV (13% of their mean size) and at most 0.53 eV, in 18 cases, and the formation energies by a mean 0.09 eV (5% of their mean size) and at most 0.59 eV, in 20 cases.", "Between the atoms, a larger slab moved those differences in rev-vdW-DF2 by a mean 0.08 eV (4% of their mean size) and at most 0.37 eV, in 9 cases, and the formation energies by a mean 0.05 eV (4% of their mean size) and at most 0.20 eV, in 9 cases.", "With three times the starts, on the same potential, 1 of 119 states and 1 of 15 tops were new or over 0.05 eV lower."], "sites": [{"site_under_the_outermost_atoms_Å": 0.2, "the_guest_lies": "in the site", "formation_energy_eV": {"rev-vdW-DF2": 2.86, "RPBE": 2.86, "BEEF-vdW": 2.99, "r²SCAN+rVV10": 2.94, "range": "0.13 eV, 4% of their mean size", "signs": "agree"}, "energy_over_that_at_4.3_Å_eV": {"rev-vdW-DF2": -0.69, "RPBE": -0.57, "BEEF-vdW": -0.48, "r²SCAN+rVV10": -0.87, "range": "0.39 eV, 60% of their mean size", "signs": "agree"}, "in_rev-vdW-DF2": {"move_off_the_site_Å": 0.24, "height_over_the_clean_face's_outermost_atoms_Å": 0.05, "nearest_neighbours_Å": {"Al": [2.73, 2.73, 2.75, 2.75, 2.76, 2.76], "Rh": [2.81, 2.82, 3.05, 3.06]}, "bader_charge_e": 0.22, "largest_move_of_a_film_atom_Å": 0.19, "it_and_its_neighbours_Å": "Ta 0.00 0.00 0.05; Al -1.57 -2.23 0.11; Al 1.58 2.23 0.10; Al -2.66 0.72 0.09; Al 2.66 -0.70 0.09; Al 0.51 -1.41 -2.27; Al -0.50 1.43 -2.27; Rh 0.95 -2.63 -0.19; Rh -0.95 2.65 -0.19; Rh -1.93 -0.68 -2.22; Rh 1.94 0.69 -2.22"}}, {"site_under_the_outermost_atoms_Å": 2.3, "the_guest_lies": "in the site", "formation_energy_eV": {"rev-vdW-DF2": 2.56, "RPBE": 2.57, "BEEF-vdW": 2.68, "r²SCAN+rVV10": 2.7, "range": "0.14 eV, 5% of their mean size", "signs": "agree"}, "energy_over_that_at_4.3_Å_eV": {"rev-vdW-DF2": -1.0, "RPBE": -0.86, "BEEF-vdW": -0.79, "r²SCAN+rVV10": -1.11, "range": "0.32 eV, 34% of their mean size", "signs": "agree"}, "in_rev-vdW-DF2": {"move_off_the_site_Å": 0.44, "height_over_the_clean_face's_outermost_atoms_Å": -1.81, "nearest_neighbours_Å": {"Rh": [2.51, 2.51, 2.97, 2.98], "Al": [2.73, 2.74, 2.76, 2.76, 2.82, 2.82, 2.9, 2.9]}, "bader_charge_e": 0.6, "largest_move_of_a_film_atom_Å": 0.48, "it_and_its_neighbours_Å": "Ta 0.00 0.00 -1.81; Rh 1.85 0.65 -0.24; Rh -1.85 -0.66 -0.24; Al 1.53 2.23 -2.23; Al -1.53 -2.23 -2.23; Al -2.62 0.76 -2.22; Al 2.62 -0.77 -2.22; Al -0.59 1.62 0.42; Al 0.59 -1.62 0.42; Al -0.50 1.40 -4.30; Al 0.50 -1.40 -4.30; Rh -1.00 2.77 -2.24; Rh 1.00 -2.77 -2.24"}}, {"site_under_the_outermost_atoms_Å": 4.3, "the_guest_lies": "in the site", "formation_energy_eV": {"rev-vdW-DF2": 3.56, "RPBE": 3.43, "BEEF-vdW": 3.47, "r²SCAN+rVV10": 3.82, "range": "0.39 eV, 11% of their mean size", "signs": "agree"}, "in_rev-vdW-DF2": {"move_off_the_site_Å": 0.1, "height_over_the_clean_face's_outermost_atoms_Å": -4.23, "nearest_neighbours_Å": {"Al": [2.68, 2.68, 2.69, 2.69, 2.71, 2.71, 2.72, 2.72], "Rh": [2.87, 2.87, 2.96, 2.96, 3.03, 3.03]}, "bader_charge_e": -0.08, "largest_move_of_a_film_atom_Å": 0.18, "it_and_its_neighbours_Å": "Ta 0.00 0.00 -4.23; Al -1.54 -2.20 -4.30; Al 1.54 2.20 -4.30; Al -2.59 0.74 -4.30; Al 2.59 -0.74 -4.30; Al 0.52 -1.47 -2.02; Al -0.52 1.47 -2.02; Al -0.51 1.44 -6.48; Al 0.51 -1.44 -6.48; Rh -1.97 -0.70 -2.27; Rh 1.98 0.70 -2.27; Rh -0.99 2.79 -4.31; Rh 0.99 -2.79 -4.31; Rh -1.98 -0.70 -6.42; Rh 1.98 0.70 -6.42"}}], "run_times": ["rev-vdW-DF2 single points on a crystal at several volumes in VASP, 3 runs (1 to 2 atoms): 361 to 419 s each on 16 vCPUs (AMD EPYC).", "RPBE single points on a crystal at several volumes in VASP, 3 runs (1 to 2 atoms): 25 to 28 s each on 16 vCPUs (AMD EPYC, Intel Xeon).", "BEEF-vdW single points on a crystal at several volumes in VASP, 3 runs (1 to 2 atoms): 242 to 402 s each on 16 vCPUs (AMD EPYC, Intel Xeon).", "r²SCAN+rVV10 single points on a crystal at several volumes in VASP, 3 runs (1 to 2 atoms): 82 to 111 s each on 16 vCPUs (AMD EPYC).", "a search with the learned potential PET-MAD, 4 runs (72 atoms): 47 to 78 s each on 16 vCPUs (AMD EPYC).", "rev-vdW-DF2 relaxation of a slab in VASP, with the learned potential PET-MAD choosing the steps, 5 runs (72 atoms): 882 to 1,581 s each on 16 vCPUs (AMD EPYC).", "rev-vdW-DF2 single point on a slab in VASP, with Bader's charges by critic2, 4 runs (72 atoms): 408 to 721 s each on 16 vCPUs (AMD EPYC).", "RPBE, BEEF-vdW and r²SCAN+rVV10 single points on a slab in VASP, 4 runs (72 atoms): 3,312 to 5,491 s each on 16 vCPUs (AMD EPYC).", "rev-vdW-DF2 test for spin in VASP, 4 runs (72 atoms): 2,325 to 9,857 s each on 16 vCPUs (AMD EPYC, Intel Xeon)."]}